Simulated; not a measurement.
{"formula": "ScZr2Ti", "space_group": "Pmmn", "property": "electric field gradients and quadrupole couplings", "method": {"name": "r²SCAN", "program": "dft", "known_error": "In our tests on 74 crystals, none a known magnet or with a U, 83 quadrupole couplings lay typically 10% from the measured ones, but small ones can be far off, and in four salts with nearly degenerate d orbitals Fe's Mössbauer splittings were mostly 1.6 to 3 times too large."}, "notes": ["The gradients are for atoms at rest. Vzz is the tensor's principal value of largest size. A coupling is the size of eQVzz/h, for the isotope's tabulated quadrupole moment Q (Stone, IAEA, INDC(NDS)-0833, 2021). A site's number counts its element's sites in the structure's order.", "The gradients are those of the magnetic state, whose order, uneven filling of the orbitals or slight distortion can give a site a gradient or an asymmetry that the structure's symmetry forbids. Where it makes a site's atoms differ, the largest is given. An NQR line leaves out the hyperfine field of that order, which would split it."], "caution": "Some of these results are doubtful; see the notes after them.", "structure": {"origin_choice": 2, "cell": {"a": 3.083, "b": 4.902, "c": 11.696}, "sites": [["Sc", "2a", 0.25, 0.25, 0.0677], ["Zr", "2a", 0.25, 0.25, 0.3267], ["Zr", "2a", 0.25, 0.25, 0.7903], ["Ti", "2b", 0.25, 0.75, 0.4522]], "relaxed_in": "r²SCAN", "starting_structure": "a calculated one from the Alexandria database"}, "values": {"sites": {"Sc": {"Vzz_1e21_V_per_m2": -2.34, "asymmetry": 0.49, "Vzz_axis": "along b", "isotope": "45Sc", "quadrupole_coupling_size_MHz": 12.5, "highest_NQR_line_MHz": 2.6}, "Zr1": {"Vzz_1e21_V_per_m2": -2.82, "asymmetry": 0.4, "isotope": "91Zr", "quadrupole_coupling_size_MHz": 12.0, "highest_NQR_line_MHz": 3.49}, "Zr2": {"Vzz_1e21_V_per_m2": -2.01, "asymmetry": 0.45, "isotope": "91Zr", "quadrupole_coupling_size_MHz": 8.56, "highest_NQR_line_MHz": 2.48}, "Ti": {"Vzz_1e21_V_per_m2": -1.48, "asymmetry": 0.03, "isotope": "49Ti", "quadrupole_coupling_size_MHz": 8.81, "highest_NQR_line_MHz": 1.89}}}, "ground_state": {"method": "r²SCAN", "program": "dft", "energy_above_hull_meV_per_atom": 100, "magnetic_order": "antiferromagnetic", "kind_of_order_is_decided_in_this_method": false}, "notes_on_the_results": {"notes": ["At Zr1, Zr2 and Ti, a coarser mesh of k-points may change the gradient by up to a quarter, or by 0.04 × 10²¹ V/m² where it is small.", "The remaining notes are on the crystal's structure and ground state.", "The magnetic order is undecided, since the lowest states are too close to rank with confidence. DFT often gives a metal weak moments that the real one lacks, so this one's may not be real.", "In its magnetic order, a distortion shifts atoms by up to 0.01 Å, which is averaged out in the structure that is given."]}, "run_times": {"this_property": ["r²SCAN single point with electric field gradients, 2 runs (16 atoms, spin-polarised): 2.2 min (252 k-points) and 3.8 min (560 k-points) on 16 vCPUs (AMD EPYC)."]}}